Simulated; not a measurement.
{"formula": "Sr2ZnP2", "space_group": "Cmc2_1", "property": "large polarons", "method": {"name": "r²SCAN+rVV10, by Fröhlich's model and Feynman's solution of it, from the band masses, the Born charges and the vibrations at Γ, with the response to a field in r²SCAN", "program": "dft", "known_error": "In our tests on six simple semiconductors and halides, the electrons' coupling lay within 20% of the value that follows from measurements in five (listed by Devreese, arXiv:cond-mat/0004497) and was half of it in CuCl (whose measured phonon we took from memory), and holes, edges of d or f bands and compounds of Pb, Bi or Po weren't tested."}, "notes": ["Masses are in electron masses, at the polar phonons' energy from each band edge, and α is the Fröhlich coupling. The model leaves out short-range forces, which can trap a carrier whatever its α.", "Here k is in the reciprocal vectors of the cell that is given.", "The remaining notes are on the crystal's structure and ground state.", "The gap in r²SCAN+rVV10 is typically 20 to 30% too narrow, by our tests."], "caution": "Some of these results are doubtful; see the notes after them.", "values": {"electron_frohlich_coupling": null, "electron_polaron_binding_meV": null, "electron_polaron_mass_m_e": null, "hole_frohlich_coupling": 0.953, "hole_polaron_binding_meV": 29, "hole_polaron_mass_m_e": 0.5, "mean_longitudinal_polar_phonon_meV": 31}, "structure": {"cell": {"a": 4.197, "b": 16.093, "c": 7.395}, "sites": [["Sr", "4a", 0, 0.0348, 0], ["Sr", "4a", 0, 0.2064, 0.3281], ["Zn", "4a", 0, 0.4054, 0.1412], ["P", "4a", 0, 0.165, 0.7215], ["P", "4a", 0, 0.4385, 0.7982]], "relaxed_in": "r²SCAN+rVV10", "starting_structure": "a calculated one from the Alexandria database"}, "ground_state": {"method": "r²SCAN+rVV10", "program": "dft", "energy_above_hull_meV_per_atom": 0, "magnetic_order": "none"}, "notes_on_the_results": {"notes": ["ε∞ is 8.26 and ε₀ is 16.7, and 1/ε∞ − 1/ε₀, as a mean over directions, is 0.0607. The longitudinal polar modes that screen most lie between 17 and 39 meV.", "Electrons, at the zone-boundary point k = (0, 1, 0): the conductivity mass is 0.36, and α uses ⟨√m⟩² = 0.45. Summed over the polar modes, α is 0.91, and with a mean phonon of 30 meV the length √(ħ/2mω) is 16.7 Å. The polaron is bound by 27.7 meV, and its mass is 0.44. With the band's anisotropy, the coupling is taken to add to the polaron's mass as α = 1.12 would in a round band. By direction and band, the masses run from about 0.16 to 1.2 or more, so one mass stands for them only roughly. None of these numbers for the electrons counts as a value, since in r²SCAN+rVV10 another valley at Γ, or a flat stretch of the band, lies within 0.05 eV of their edge, and the model leaves that out.", "Holes, at Γ: the conductivity mass is 0.40, and α uses ⟨√m⟩² = 0.50. Summed over the polar modes, α is 0.95, and with a mean phonon of 30 meV the length √(ħ/2mω) is 15.8 Å. The polaron is bound by 29.2 meV, and its mass is 0.50. With the band's anisotropy, the coupling is taken to add to the polaron's mass as α = 1.18 would in a round band. By direction and band, the masses run from about 0.18 to 1.2 or more, so one mass stands for them only roughly.", "With so narrow a calculated gap, ε∞ and a light band's mass can be far off, and the polarons' values with them."]}, "run_times": {"this_property": ["r²SCAN+rVV10 finite-difference Γ-point phonons with their ground state (10 atoms, 120 k-points): 73 s on 16 vCPUs (AMD EPYC).", "r²SCAN DFPT permittivity and Born charges with their ground state (10 atoms, 120 k-points, 540-point k-mesh for the density and further k-points of its own for the field's response): 64 s on 16 vCPUs (AMD EPYC).", "r²SCAN+rVV10 single point with band energies, 2 runs (10 atoms, 48 k-points, bands at 56 k-points): 9 to 11 s each on 16 vCPUs.", "r²SCAN+rVV10 single point with band energies, 2 runs (10 atoms, 48 k-points, bands at 4 k-points): 11 to 13 s each on 4 vCPUs (AMD EPYC).", "Together these used 43 vCPU-minutes."]}}